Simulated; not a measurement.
{"formula": "FeAsO4", "space_group": "P2_1/c", "property": "Bader charges", "method": {"name": "r²SCAN+U (U = 2.5 eV on Fe), with Bader's analysis of the density", "program": "our DFT code", "known_error": "In our tests on over 100 crystals, our DFT code's and VASP's mean charges of an element differed by 0.01 e in the median, and by about 0.3 e at most, in perchlorates, where our DFT code's match a calculation with all the electrons."}, "notes": ["A Bader charge is not an oxidation state: in a salt it's usually smaller, and in an alloy it also counts how the atoms share the space.", "Our own script averages the atoms' charges, and gives any maximum of the density on a bond between two like atoms of a non-metal or metalloid to those atoms.", "The remaining notes are on the crystal's structure and ground state.", "In our tests on oxides, the gap in r²SCAN with a U missed measured ones by 0.5 eV on average, and was about as often too wide as too narrow.", "r²SCAN+U can choose the wrong magnetic order, or give one to a crystal that really has none."], "caution": "The crystal's structure or ground state is in some doubt; see the notes after the results.", "structure": {"cell": {"a": 5.04, "b": 8.133, "c": 7.991, "beta": 113.24}, "sites": [["Fe", "4e", 0.0895, 0.0398, 0.3252], ["As", "4e", 0.3491, 0.7022, 0.5744], ["O", "4e", 0.1339, 0.6256, 0.0242], ["O", "4e", 0.2353, 0.5781, 0.3923], ["O", "4e", 0.308, 0.2365, 0.3673], ["O", "4e", 0.3268, 0.6038, 0.7524]], "relaxed_in": "r²SCAN+U (U = 2.5 eV on Fe)", "starting_structure": "a measured one from the Crystallography Open Database"}, "values": {"mean_charges_e": {"Fe": 1.99, "As": 2.9, "O": -1.22}, "mean_basin_volumes_Å3": {"Fe": 8.6, "As": 7.3, "O": 14.8}}, "ground_state": {"method": "r²SCAN+U", "program": "our DFT code", "energy_above_hull_meV_per_atom": 0, "magnetic_order": "antiferromagnetic"}, "notes_on_the_results": {"notes": ["The remaining notes are on the crystal's structure and ground state.", "A non-collinear magnetic order, of which none was calculated, is likely to be lower."]}, "run_times": {"this_property": ["Our DFT code, r²SCAN+U single point with Bader charges (24 atoms, 144 k-points, spin-polarised): 67 s on 16 vCPUs (AMD EPYC)."]}}